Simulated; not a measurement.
{"formula": "RuIr2Sn7", "space_group": "Fmm2", "property": "Mössbauer parameters", "of": {"nucleus": "119Sn"}, "method": {"name": "r²SCAN", "program": "dft", "known_error": "In our tests its isomer shifts missed 27 measured ones by 0.12 mm/s on average, and its splittings were typically a quarter off, and too large for tin(II)."}, "notes": ["The parameters are for atoms at rest. Velocities are for the γ ray of 23.87 keV. The splitting has the sign of eQVzz, for the excited level's tabulated quadrupole moment Q of −132 mb (Stone, IAEA, INDC(NDS)-0833, 2021). A site's number counts its element's sites in the structure's order.", "The isomer shift is against CaSnO₃ or SnO₂, from the density at the nucleus by a straight line that is fitted to the measured shifts of 27 sites. How well it ranks similar crystals hasn't been tested.", "Spin–orbit coupling is left out, which can move the gradients at and beside Ir and Sn. In our tests it moved some heavy elements' by next to nothing, and Bi's in Bi₂Se₃ by over half.", "Where the asymmetry is near 1, the signs and Vzz's axis say little."], "values": {"sites": {"Sn1": {"isomer_shift_mm_per_s": 2.04, "quadrupole_splitting_mm_per_s": 1.34, "Vzz_1e21_V_per_m2": -16.1, "asymmetry": 0.02, "Vzz_axis": "at 25° to its shortest bond (to Ru)"}, "Sn2": {"isomer_shift_mm_per_s": 2.02, "quadrupole_splitting_mm_per_s": 1.27, "Vzz_1e21_V_per_m2": -15.1, "asymmetry": 0.32, "Vzz_axis": "at 23° to its shortest bond (to Ru)"}, "Sn3": {"isomer_shift_mm_per_s": 2.01, "quadrupole_splitting_mm_per_s": 1.26, "Vzz_1e21_V_per_m2": -15.1, "asymmetry": 0.1, "Vzz_axis": "at 23° to its shortest bond (to Ru)"}, "Sn4": {"isomer_shift_mm_per_s": 1.88, "quadrupole_splitting_mm_per_s": -0.5, "Vzz_1e21_V_per_m2": 5.4, "asymmetry": 0.9, "Vzz_axis": "at 88° to its shortest bond (to Ru)"}, "Sn5": {"isomer_shift_mm_per_s": 1.88, "quadrupole_splitting_mm_per_s": -0.24, "Vzz_1e21_V_per_m2": 2.83, "asymmetry": 0.27, "Vzz_axis": "towards a neighbouring Sn"}, "Sn6": {"isomer_shift_mm_per_s": 1.88, "quadrupole_splitting_mm_per_s": 0.45, "Vzz_1e21_V_per_m2": -5.06, "asymmetry": 0.65, "Vzz_axis": "towards a neighbouring Ru"}}, "mean_isomer_shift_mm_per_s": 1.94}, "structure": {"cell": {"a": 9.432, "b": 13.29, "c": 13.302}, "sites": [["Ru", "8c", 0, 0.173, 0], ["Ir", "8c", 0, 0.1702, 0.3431], ["Ir", "8d", 0.1565, 0, 0.673], ["Sn", "8b", 0.25, 0.25, 0.4254], ["Sn", "8c", 0, 0.1246, 0.8001], ["Sn", "8c", 0, 0.1265, 0.5489], ["Sn", "8d", 0.1609, 0, 0.0088], ["Sn", "8d", 0.1642, 0, 0.3366], ["Sn", "16e", 0.1622, 0.1639, 0.171]], "relaxed_in": "r²SCAN", "starting_structure": "a guess, made by putting other elements into another crystal's structure, and relaxing or resizing it with learned potentials"}, "ground_state": {"method": "r²SCAN", "program": "dft", "energy_above_hull_meV_per_atom": 0, "magnetic_order": "none"}, "notes_on_the_results": {"notes": ["By Löwdin's projections, Sn1's valence shell holds 1.49 s and 2.50 p electrons, of which the p orbital along the axis of Vzz holds 0.93 electrons, and the two across it 0.78 each on average; Sn2's valence shell holds 1.50 s and 2.51 p electrons, of which the p orbital along the axis of Vzz holds 0.94 electrons, and the two across it 0.78 each on average; Sn3's valence shell holds 1.50 s and 2.51 p electrons, of which the p orbital along the axis of Vzz holds 0.94 electrons, and the two across it 0.78 each on average. These counts move charge from anions to cations, so they compare only between sites with like neighbours, and to about 0.03 electron. In our tests an imbalance of under 0.2 electron followed the gradient poorly. In a few test crystals an s electron was worth about +3.6 mm/s of shift, and a p electron −0.4."]}, "run_times": {"this_property": ["r²SCAN single point with electric field gradients, 2 runs (20 atoms): 68 s (6×6×6 k-mesh) and 72 s (8×8×8 k-mesh) on 16 vCPUs (Intel Xeon).", "r²SCAN single point (20 atoms, 6×6×6 k-mesh): 78 s on 16 vCPUs (Intel Xeon).", "Together these used 58 vCPU-minutes."]}}